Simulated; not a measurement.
{"formula": "Sr3WN3", "space_group": "Cmcm", "property": "electric field gradients and quadrupole couplings", "method": {"name": "r²SCAN", "program": "dft", "known_error": "In our tests on 74 crystals, none a known magnet or with a U, 83 quadrupole couplings lay typically 10% from the measured ones, but small ones can be far off, and in four salts with nearly degenerate d orbitals Fe's Mössbauer splittings were mostly 1.6 to 3 times too large."}, "notes": ["The gradients are for atoms at rest. Vzz is the tensor's principal value of largest size. A coupling is the size of eQVzz/h, for the isotope's tabulated quadrupole moment Q (Stone, IAEA, INDC(NDS)-0833, 2021). A site's number counts its element's sites in the structure's order.", "Spin–orbit coupling is left out, which can move the gradients at and beside W. In our tests it moved some heavy elements' by next to nothing, and Bi's in Bi₂Se₃ by over half.", "We haven't compared a gradient at W with measurement, so the known error doesn't cover it.", "The gradients are those of the magnetic state, whose order, uneven filling of the orbitals or slight distortion can give a site a gradient or an asymmetry that the structure's symmetry forbids. Where it makes a site's atoms differ, the largest is given. An NQR line leaves out the hyperfine field of that order, which would split it."], "caution": "Some of these results are doubtful; see the notes after them.", "values": {"sites": {"Sr1": {"Vzz_1e21_V_per_m2": -2.99, "asymmetry": 0.53, "isotope": "87Sr", "quadrupole_coupling_size_MHz": 22.0, "highest_NQR_line_MHz": 3.59}, "Sr2": {"Vzz_1e21_V_per_m2": -2.32, "asymmetry": 0.77, "isotope": "87Sr", "quadrupole_coupling_size_MHz": 17.1, "highest_NQR_line_MHz": 2.72}, "W": {"Vzz_1e21_V_per_m2": 62.6, "asymmetry": 0.46}, "N1": {"Vzz_1e21_V_per_m2": 4.23, "asymmetry": 0.35, "Vzz_axis": "along c", "isotope": "14N", "quadrupole_coupling_size_MHz": 2.09, "highest_NQR_line_MHz": 1.75}, "N2": {"Vzz_1e21_V_per_m2": -3.87, "asymmetry": 0.89, "Vzz_axis": "at 13° to its shortest bond (to W)", "isotope": "14N", "quadrupole_coupling_size_MHz": 1.91, "highest_NQR_line_MHz": 1.86}}}, "structure": {"cell": {"a": 8.97, "b": 11.03, "c": 5.535}, "sites": [["Sr", "4c", 0, 0.1101, 0.25], ["Sr", "8g", 0.2079, 0.3867, 0.25], ["W", "4c", 0, 0.6983, 0.25], ["N", "4c", 0, 0.8694, 0.25], ["N", "8g", 0.1886, 0.6239, 0.25]], "relaxed_in": "r²SCAN", "starting_structure": "a guess, made by putting other elements into a known structure and scaling its cell"}, "ground_state": {"method": "r²SCAN", "program": "dft", "energy_above_hull_meV_per_atom": 70, "magnetic_order": "ferromagnetic", "kind_of_order_is_decided_in_this_method": false}, "notes_on_the_results": {"notes": ["By Löwdin's projections, N1's p orbital along the axis of Vzz holds 1.29 electrons, and the two across it 1.43 each on average; N2's p orbital along the axis of Vzz holds 1.44 electrons, and the two across it 1.36 each on average. These counts move charge from anions to cations, so they compare only between sites with like neighbours, and to about 0.03 electron. In our tests an imbalance of under 0.2 electron followed the gradient poorly.", "At Sr1, Sr2 and W, a coarser mesh of k-points may change the gradient by up to a quarter, or by 0.04 × 10²¹ V/m² where it is small.", "Where the asymmetry is near 1, Vzz's sign and axis say little.", "The remaining notes are on the crystal's structure and ground state.", "Another structure of this formula, one from the Materials Project in space group P6_3/m, lies 31 meV per atom below the crystal.", "The magnetic order is undecided, since a rougher run with opposed spins, which are slight within the atomic spheres, ended near or below parallel spins and wasn't followed up. DFT often gives a metal weak moments that the real one lacks, so this one's may not be real."]}, "run_times": {"this_property": ["r²SCAN single point with electric field gradients, 2 runs (14 atoms, spin-polarised): 31 s (336 k-points) and 45 s (686 k-points) on 16 vCPUs (AMD EPYC).", "r²SCAN single point (14 atoms, 336 k-points, spin-polarised): 38 s on 16 vCPUs (AMD EPYC).", "Together these used 30 vCPU-minutes."]}}